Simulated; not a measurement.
{"material": "amorphous Hf₀.₈Sr₀.₂O₁.₈ on GaN", "family": "amorphous insulators on GaN and silicon carbide", "design": {"channel": "GaN", "host": "Hf", "guest": "Sr", "share": 0.2, "nitrogen": 0}, "what": "one periodic stack of amorphous Hf₀.₈Sr₀.₂O₁.₈ and GaN(0001), with two interfaces", "formula": "Ga120Hf28Sr7H18N120O72", "method": "Quenched from the melt with the learned potential PET-MAD, and partly relaxed in r²SCAN with the channel's inner planes held. The barriers use this stack's line-up, HSE06 edges for the channel, and dielectric-dependent PBE0 edges for the vibrating glass. The channel is two mirrored halves, whose backs are capped with hydrogen and face each other across a gap.", "check_against_measurements": {"summary": "Barriers for holes were compared with 18 photoemission values from three groups, mostly of simple oxides on GaN. A change of insulator within one group's values was 0.63 eV off, against 1.03 eV for predicting no change, but among the metal oxides alone it was hardly better than predicting no change. Barriers for electrons failed the same check (1.6 eV off, no better than no change), and oxynitrides, the interface's own dipole and the other properties are unchecked.", "properties": {"barrier for holes": {"bar": "missed, with an error in a change of 0.63 eV, where 0.5 was allowed and predicting no change gives 1.03", "least_change_taken_as_resolved": "0.65 eV"}}, "failed": {"barrier for electrons": "an error in a change of 1.63 eV, against a bar of 0.50 and 1.60 for predicting no change"}}, "known_limit": "Against 12 measured cases on GaN and SiC, ten of this method's conduction edges were within about 0.8 eV, as often high as low. MgO's was about 3 eV too low, and that of an oxide of Al and Ti 1.5 eV too high. So a change in the barrier for electrons between insulators was no better than predicting none.", "caveats": ["By our own rule, a cell is partly crystallised if its cations' strongest Bragg peak is over half a perfect crystal's. Glassy ones have 0.15 to 0.4 of it, and some lie between.", "The hybrid's gaps of these glasses can miss those of real films by about 2 eV either way. Silica's is 9.9 eV against a measured 8.9 (Afanas'ev and Stesmans, 2000), and MgO's barriers on GaN are 2.3 eV for holes and 0.1 for electrons, against a measured 1.2 and 2.8 (Supardan and colleagues, 2019)."], "against_photoemission": "This very pair wasn't compared. In the check's HfO₂ on GaN, the barrier for holes is 0.31 eV above the median of 2 series of measurements (whose values span 1.3 eV). This design may miss by another amount.", "quench_ps": 13.8, "partly_crystallised": false, "strongest_bragg_peak_of_the_cations": 0.236, "barriers_ev": {"electrons": 2.34, "holes": 0.844}, "r2scan_gap_at_one_k_point_ev": 2.372, "largest_force_left_ev_angstrom": 0.072, "structure_from_learned_potential": {"lattice_angstrom": [[9.567, 5.524, 0.0], [-9.567, 5.524, 0.0], [0.0, 0.0, 44.583]], "sites_fractional": [["Ga", 0.9911, 0.4911, 0.6314], ["Ga", 0.1617, 0.8262, 0.6301], ["Ga", 0.9932, 0.9942, 0.6199], ["Ga", 0.1574, 0.3258, 0.6293], ["Ga", 0.3292, 0.6601, 0.6307], ["Ga", 0.3277, 0.161, 0.6292], ["Ga", 0.4977, 0.4945, 0.6287], ["Ga", 0.6604, 0.8284, 0.6291], ["Ga", 0.4957, 0.9934, 0.6302], ["Ga", 0.6543, 0.3254, 0.6284], ["Ga", 0.8255, 0.6575, 0.6299], ["Ga", 0.8261, 0.1663, 0.6298], ["N", 0.1597, 0.6581, 0.6161], ["N", 0.3278, 0.994, 0.6159], ["N", 0.1615, 0.1619, 0.6142], ["N", 0.3279, 0.493, 0.6158], ["N", 0.4929, 0.826, 0.6147], ["N", 0.4909, 0.3262, 0.6135], ["N", 0.6641, 0.6641, 0.6149], ["N", 0.8279, 0.9991, 0.6148], ["N", 0.6582, 0.1602, 0.6145], ["N", 0.8264, 0.4913, 0.6152], ["N", 0.9953, 0.8272, 0.6149], ["N", 0.9929, 0.3287, 0.6148], ["Ga", 0.1658, 0.6647, 0.5719], ["Ga", 0.3332, 0.9993, 0.5716], ["Ga", 0.1686, 0.1686, 0.57], ["Ga", 0.3331, 0.4998, 0.5716], ["Ga", 0.4984, 0.8323, 0.5712], ["Ga", 0.4994, 0.3328, 0.5705], ["Ga", 0.6666, 0.6663, 0.5712], ["Ga", 0.8303, 0.0003, 0.5701], ["Ga", 0.6652, 0.1658, 0.5711], ["Ga", 0.8329, 0.4983, 0.5715], ["Ga", 0.9998, 0.8301, 0.5702], ["Ga", 0.9989, 0.3333, 0.5713], ["N", 0.0, 0.5, 0.5567], ["N", 0.1667, 0.8333, 0.5567], ["N", 0.0, 0.0, 0.5567], ["N", 0.1667, 0.3333, 0.5567], ["N", 0.3333, 0.6667, 0.5567], ["N", 0.3333, 0.1667, 0.5567], ["N", 0.5, 0.5, 0.5567], ["N", 0.6667, 0.8333, 0.5567], ["N", 0.5, 0.0, 0.5567], ["N", 0.6667, 0.3333, 0.5567], ["N", 0.8333, 0.6667, 0.5567], ["N", 0.8333, 0.1667, 0.5567], ["Ga", 0.0, 0.5, 0.5128], ["Ga", 0.1667, 0.8333, 0.5128], ["Ga", 0.0, 0.0, 0.5128], ["Ga", 0.1667, 0.3333, 0.5128], ["Ga", 0.3333, 0.6667, 0.5128], ["Ga", 0.3333, 0.1667, 0.5128], ["Ga", 0.5, 0.5, 0.5128], ["Ga", 0.6667, 0.8333, 0.5128], ["Ga", 0.5, 0.0, 0.5128], ["Ga", 0.6667, 0.3333, 0.5128], ["Ga", 0.8333, 0.6667, 0.5128], ["Ga", 0.8333, 0.1667, 0.5128], ["N", 0.1667, 0.6667, 0.4985], ["N", 0.3333, 1.0, 0.4985], ["N", 0.1667, 0.1667, 0.4985], ["N", 0.3333, 0.5, 0.4985], ["N", 0.5, 0.8333, 0.4985], ["N", 0.5, 0.3333, 0.4985], ["N", 0.6667, 0.6667, 0.4985], ["N", 0.8333, 1.0, 0.4985], ["N", 0.6667, 0.1667, 0.4985], ["N", 0.8333, 0.5, 0.4985], ["N", 0.0, 0.8333, 0.4985], ["N", 1.0, 0.3333, 0.4985], ["Ga", 0.1667, 0.6667, 0.4546], ["Ga", 0.3333, 1.0, 0.4546], ["Ga", 0.1667, 0.1667, 0.4546], ["Ga", 0.3333, 0.5, 0.4546], ["Ga", 0.5, 0.8333, 0.4546], ["Ga", 0.5, 0.3333, 0.4546], ["Ga", 0.6667, 0.6667, 0.4546], ["Ga", 0.8333, 1.0, 0.4546], ["Ga", 0.6667, 0.1667, 0.4546], ["Ga", 0.8333, 0.5, 0.4546], ["Ga", 0.0, 0.8333, 0.4546], ["Ga", 1.0, 0.3333, 0.4546], ["N", 0.0, 0.5, 0.4402], ["N", 0.1667, 0.8333, 0.4402], ["N", 0.0, 0.0, 0.4402], ["N", 0.1667, 0.3333, 0.4402], ["N", 0.3333, 0.6667, 0.4402], ["N", 0.3333, 0.1667, 0.4402], ["N", 0.5, 0.5, 0.4402], ["N", 0.6667, 0.8333, 0.4402], ["N", 0.5, 0.0, 0.4402], ["N", 0.6667, 0.3333, 0.4402], ["N", 0.8333, 0.6667, 0.4402], ["N", 0.8333, 0.1667, 0.4402], ["Ga", 0.0, 0.5, 0.3963], ["Ga", 0.1667, 0.8333, 0.3963], ["Ga", 0.0, 0.0, 0.3963], ["Ga", 0.1667, 0.3333, 0.3963], ["Ga", 0.3333, 0.6667, 0.3963], ["Ga", 0.3333, 0.1667, 0.3963], ["Ga", 0.5, 0.5, 0.3963], ["Ga", 0.6667, 0.8333, 0.3963], ["Ga", 0.5, 0.0, 0.3963], ["Ga", 0.6667, 0.3333, 0.3963], ["Ga", 0.8333, 0.6667, 0.3963], ["Ga", 0.8333, 0.1667, 0.3963], ["N", 0.1667, 0.6667, 0.382], ["N", 0.3333, 1.0, 0.382], ["N", 0.1667, 0.1667, 0.382], ["N", 0.3333, 0.5, 0.382], ["N", 0.5, 0.8333, 0.382], ["N", 0.5, 0.3333, 0.382], ["N", 0.6667, 0.6667, 0.382], ["N", 0.8333, 1.0, 0.382], ["N", 0.6667, 0.1667, 0.382], ["N", 0.8333, 0.5, 0.382], ["N", 0.0, 0.8333, 0.382], ["N", 1.0, 0.3333, 0.382], ["H", 0.3333, 1.0, 0.3591], ["H", 0.1667, 0.1667, 0.3591], ["H", 0.3333, 0.5, 0.3591], ["H", 0.5, 0.8333, 0.3591], ["H", 0.6667, 0.6667, 0.3591], ["H", 0.6667, 0.1667, 0.3591], ["H", 0.8333, 0.5, 0.3591], ["H", 0.0, 0.8333, 0.3591], ["H", 1.0, 0.3333, 0.3591], ["Ga", 0.9989, 0.4995, 0.9993], ["Ga", 0.1781, 0.8487, 0.9962], ["Ga", 0.0037, 0.0038, 0.9998], ["Ga", 0.1675, 0.3383, 0.9991], ["Ga", 0.3356, 0.6694, 0.0084], ["Ga", 0.3367, 0.175, 0.0003], ["Ga", 0.5041, 0.5037, 0.9993], ["Ga", 0.6701, 0.834, 0.0013], ["Ga", 0.5031, 0.0043, 0.0017], ["Ga", 0.6676, 0.336, 0.9998], ["Ga", 0.8394, 0.6718, 0.0009], ["Ga", 0.8353, 0.1667, 0.999], ["N", 0.1674, 0.6718, 0.0121], ["N", 0.339, 0.0092, 0.0149], ["N", 0.1694, 0.1736, 0.0141], ["N", 0.3354, 0.5019, 0.0148], ["N", 0.5022, 0.8365, 0.0157], ["N", 0.503, 0.3393, 0.0147], ["N", 0.669, 0.6676, 0.0148], ["N", 0.8355, 0.0014, 0.0146], ["N", 0.6713, 0.1703, 0.0144], ["N", 0.8368, 0.5021, 0.0149], ["N", 0.0092, 0.8392, 0.0137], ["N", 0.0011, 0.335, 0.0139], ["Ga", 0.1641, 0.6676, 0.0582], ["Ga", 0.3335, 0.0011, 0.0582], ["Ga", 0.1671, 0.1674, 0.0579], ["Ga", 0.3336, 0.4978, 0.0591], ["Ga", 0.5022, 0.8356, 0.0597], ["Ga", 0.5006, 0.3339, 0.0582], ["Ga", 0.6669, 0.6663, 0.0583], ["Ga", 0.8343, 0.0008, 0.0581], ["Ga", 0.6682, 0.1681, 0.0581], ["Ga", 0.8334, 0.4999, 0.0582], ["Ga", 0.0017, 0.8345, 0.0576], ["Ga", 0.9999, 0.3332, 0.0578], ["N", 0.0, 0.5, 0.0726], ["N", 0.1667, 0.8333, 0.0726], ["N", 0.0, 0.0, 0.0726], ["N", 0.1667, 0.3333, 0.0726], ["N", 0.3333, 0.6667, 0.0726], ["N", 0.3333, 0.1667, 0.0726], ["N", 0.5, 0.5, 0.0726], ["N", 0.6667, 0.8333, 0.0726], ["N", 0.5, 0.0, 0.0726], ["N", 0.6667, 0.3333, 0.0726], ["N", 0.8333, 0.6667, 0.0726], ["N", 0.8333, 0.1667, 0.0726], ["Ga", 0.0, 0.5, 0.1165], ["Ga", 0.1667, 0.8333, 0.1165], ["Ga", 0.0, 0.0, 0.1165], ["Ga", 0.1667, 0.3333, 0.1165], ["Ga", 0.3333, 0.6667, 0.1165], ["Ga", 0.3333, 0.1667, 0.1165], ["Ga", 0.5, 0.5, 0.1165], ["Ga", 0.6667, 0.8333, 0.1165], ["Ga", 0.5, 0.0, 0.1165], ["Ga", 0.6667, 0.3333, 0.1165], ["Ga", 0.8333, 0.6667, 0.1165], ["Ga", 0.8333, 0.1667, 0.1165], ["N", 0.1667, 0.6667, 0.1309], ["N", 0.3333, 1.0, 0.1309], ["N", 0.1667, 0.1667, 0.1309], ["N", 0.3333, 0.5, 0.1309], ["N", 0.5, 0.8333, 0.1309], ["N", 0.5, 0.3333, 0.1309], ["N", 0.6667, 0.6667, 0.1309], ["N", 0.8333, 1.0, 0.1309], ["N", 0.6667, 0.1667, 0.1309], ["N", 0.8333, 0.5, 0.1309], ["N", 0.0, 0.8333, 0.1309], ["N", 1.0, 0.3333, 0.1309], ["Ga", 0.1667, 0.6667, 0.1748], ["Ga", 0.3333, 1.0, 0.1748], ["Ga", 0.1667, 0.1667, 0.1748], ["Ga", 0.3333, 0.5, 0.1748], ["Ga", 0.5, 0.8333, 0.1748], ["Ga", 0.5, 0.3333, 0.1748], ["Ga", 0.6667, 0.6667, 0.1748], ["Ga", 0.8333, 1.0, 0.1748], ["Ga", 0.6667, 0.1667, 0.1748], ["Ga", 0.8333, 0.5, 0.1748], ["Ga", 0.0, 0.8333, 0.1748], ["Ga", 1.0, 0.3333, 0.1748], ["N", 0.0, 0.5, 0.1891], ["N", 0.1667, 0.8333, 0.1891], ["N", 0.0, 0.0, 0.1891], ["N", 0.1667, 0.3333, 0.1891], ["N", 0.3333, 0.6667, 0.1891], ["N", 0.3333, 0.1667, 0.1891], ["N", 0.5, 0.5, 0.1891], ["N", 0.6667, 0.8333, 0.1891], ["N", 0.5, 0.0, 0.1891], ["N", 0.6667, 0.3333, 0.1891], ["N", 0.8333, 0.6667, 0.1891], ["N", 0.8333, 0.1667, 0.1891], ["Ga", 0.0, 0.5, 0.233], ["Ga", 0.1667, 0.8333, 0.233], ["Ga", 0.0, 0.0, 0.233], ["Ga", 0.1667, 0.3333, 0.233], ["Ga", 0.3333, 0.6667, 0.233], ["Ga", 0.3333, 0.1667, 0.233], ["Ga", 0.5, 0.5, 0.233], ["Ga", 0.6667, 0.8333, 0.233], ["Ga", 0.5, 0.0, 0.233], ["Ga", 0.6667, 0.3333, 0.233], ["Ga", 0.8333, 0.6667, 0.233], ["Ga", 0.8333, 0.1667, 0.233], ["N", 0.1667, 0.6667, 0.2474], ["N", 0.3333, 1.0, 0.2474], ["N", 0.1667, 0.1667, 0.2474], ["N", 0.3333, 0.5, 0.2474], ["N", 0.5, 0.8333, 0.2474], ["N", 0.5, 0.3333, 0.2474], ["N", 0.6667, 0.6667, 0.2474], ["N", 0.8333, 1.0, 0.2474], ["N", 0.6667, 0.1667, 0.2474], ["N", 0.8333, 0.5, 0.2474], ["N", 0.0, 0.8333, 0.2474], ["N", 1.0, 0.3333, 0.2474], ["H", 0.3333, 1.0, 0.2703], ["H", 0.1667, 0.1667, 0.2703], ["H", 0.3333, 0.5, 0.2703], ["H", 0.5, 0.8333, 0.2703], ["H", 0.6667, 0.6667, 0.2703], ["H", 0.6667, 0.1667, 0.2703], ["H", 0.8333, 0.5, 0.2703], ["H", 0.0, 0.8333, 0.2703], ["H", 1.0, 0.3333, 0.2703], ["O", 0.6145, 0.237, 0.8497], ["Hf", 0.7678, 0.3193, 0.6975], ["O", 0.7277, 0.614, 0.7492], ["Hf", 0.6456, 0.9806, 0.9322], ["O", 0.309, 0.1673, 0.6702], ["O", 0.5806, 0.1001, 0.9091], ["O", 0.4737, 0.4039, 0.7727], ["Hf", 0.3895, 0.1122, 0.7571], ["O", 0.8389, 0.3745, 0.7797], ["O", 0.427, 0.4895, 0.9019], ["O", 0.9854, 0.8242, 0.7208], ["O", 0.6544, 0.9925, 0.7931], ["O", 0.4007, 0.5876, 0.7612], ["O", 0.4917, 0.9678, 0.6713], ["Hf", 0.1706, 0.4661, 0.696], ["O", 0.3595, 0.9851, 0.8385], ["O", 0.9289, 0.0713, 0.8244], ["O", 0.2391, 0.8883, 0.9573], ["Hf", 0.8743, 0.7423, 0.8879], ["O", 0.7932, 0.168, 0.6705], ["O", 0.3475, 0.1964, 0.9587], ["O", 0.8402, 0.3648, 0.9069], ["O", 0.7027, 0.5688, 0.9075], ["Hf", 0.5504, 0.083, 0.8175], ["O", 0.8603, 0.4883, 0.7249], ["O", 0.0455, 0.9454, 0.8931], ["Hf", 0.9964, 0.3319, 0.9297], ["O", 0.6687, 0.3489, 0.9592], ["O", 0.1626, 0.6504, 0.7167], ["Sr", 0.5737, 0.4257, 0.8597], ["O", 0.8494, 0.6488, 0.6696], ["O", 0.5503, 0.7332, 0.8107], ["O", 0.785, 0.8344, 0.9132], ["O", 0.1724, 0.3646, 0.9575], ["O", 0.0032, 0.0354, 0.7635], ["O", 0.9146, 0.3347, 0.8526], ["O", 0.4127, 0.9536, 0.7823], ["Sr", 0.07, 0.5407, 0.7663], ["Hf", 0.2899, 0.377, 0.7558], ["O", 0.1206, 0.3037, 0.6697], ["O", 0.3482, 0.1913, 0.9017], ["Sr", 0.239, 0.716, 0.9213], ["O", 0.2953, 0.9324, 0.8993], ["Hf", 0.4765, 0.8071, 0.7728], ["O", 0.8317, 0.1057, 0.9037], ["O", 0.3397, 0.4335, 0.7097], ["O", 0.3273, 0.9798, 0.7236], ["Hf", 0.2327, 0.0247, 0.8679], ["Hf", 0.5918, 0.6137, 0.7811], ["O", 0.4912, 0.8519, 0.7244], ["Hf", 0.8856, 0.7037, 0.8184], ["Hf", 0.3273, 0.8355, 0.6985], ["O", 0.6683, 0.8489, 0.6693], ["Hf", 0.5846, 0.6618, 0.9267], ["O", 0.5587, 0.2197, 0.7859], ["O", 0.5163, 0.0052, 0.9605], ["O", 0.7825, 0.7781, 0.8519], ["O", 0.5229, 0.4859, 0.6688], ["Hf", 0.6766, 0.9955, 0.698], ["O", 0.6973, 0.531, 0.806], ["O", 0.7217, 0.1636, 0.7251], ["Hf", 0.4473, 0.319, 0.6953], ["O", 0.8168, 0.8132, 0.7948], ["Sr", 0.8752, 0.1758, 0.7666], ["O", 0.8309, 0.9772, 0.718], ["Sr", 0.5471, 0.6606, 0.705], ["O", 0.478, 0.5069, 0.9581], ["O", 0.0751, 0.8895, 0.8353], ["O", 0.1344, 0.6718, 0.8441], ["O", 0.6202, 0.3045, 0.6696], ["O", 0.2301, 0.1759, 0.8432], ["Hf", 0.7364, 0.1966, 0.8762], ["O", 0.1146, 0.4797, 0.8983], ["O", 0.9865, 0.653, 0.9058], ["O", 0.9871, 0.4828, 0.957], ["O", 0.9792, 0.4681, 0.6742], ["O", 0.1683, 0.2866, 0.7928], ["Hf", 0.3153, 0.3294, 0.9294], ["O", 0.0171, 0.0161, 0.9594], ["Hf", 0.9935, 0.5289, 0.8701], ["Sr", 0.1257, 0.3195, 0.8532], ["O", 0.1577, 0.8091, 0.6714], ["O", 0.8474, 0.5839, 0.8564], ["O", 0.2988, 0.2111, 0.7339], ["O", 0.6447, 0.787, 0.754], ["O", 0.2307, 0.0226, 0.7861], ["Hf", 0.9618, 0.0283, 0.9199], ["O", 0.6591, 0.0198, 0.8499], ["O", 0.1024, 0.3682, 0.7358], ["O", 0.6471, 0.8252, 0.9609], ["O", 0.3218, 0.6474, 0.6728], ["O", 0.5097, 0.7896, 0.914], ["Hf", 0.9845, 0.6669, 0.6994], ["O", 0.8406, 0.6628, 0.9607], ["O", 0.0243, 0.7164, 0.7887], ["O", 0.111, 0.2334, 0.9094], ["Hf", 0.8537, 0.8489, 0.7481], ["Hf", 0.8162, 0.5042, 0.9365], ["Hf", 0.3916, 0.0624, 0.9323], ["O", 0.2805, 0.7025, 0.7918], ["Hf", 0.6984, 0.4138, 0.765], ["O", 0.5772, 0.3015, 0.7268], ["Sr", 0.0915, 0.0769, 0.7035], ["Hf", 0.1018, 0.0846, 0.8046], ["O", 0.8419, 0.1554, 0.9573], ["Hf", 0.2174, 0.8295, 0.8092], ["Hf", 0.7325, 0.9083, 0.8271]]}, "structure_after_r2scan": {"lattice_angstrom": [[9.567, 5.524, 0.0], [-9.567, 5.524, 0.0], [0.0, 0.0, 44.583]], "sites_fractional": [["Ga", 0.9936, 0.4924, 0.6315], ["Ga", 0.1648, 0.8278, 0.6301], ["Ga", 0.9952, 0.9956, 0.6203], ["Ga", 0.16, 0.3276, 0.6296], ["Ga", 0.332, 0.6615, 0.6307], ["Ga", 0.3308, 0.1629, 0.6293], ["Ga", 0.5005, 0.4962, 0.6289], ["Ga", 0.6624, 0.8297, 0.6291], ["Ga", 0.4986, 0.9949, 0.6303], ["Ga", 0.6572, 0.327, 0.6288], ["Ga", 0.828, 0.659, 0.6302], ["Ga", 0.8285, 0.1676, 0.6297], ["N", 0.1621, 0.6593, 0.6161], ["N", 0.3305, 0.9956, 0.6158], ["N", 0.1638, 0.1632, 0.6144], ["N", 0.3305, 0.4943, 0.6157], ["N", 0.4951, 0.8275, 0.6146], ["N", 0.494, 0.3278, 0.6136], ["N", 0.6667, 0.6656, 0.6148], ["N", 0.8298, 0.0004, 0.6147], ["N", 0.6606, 0.1618, 0.6145], ["N", 0.8287, 0.4928, 0.6153], ["N", 0.9979, 0.8287, 0.615], ["N", 0.9953, 0.33, 0.6147], ["Ga", 0.1661, 0.6648, 0.5721], ["Ga", 0.3336, 0.9995, 0.5718], ["Ga", 0.1688, 0.1689, 0.5702], ["Ga", 0.3334, 0.5, 0.5718], ["Ga", 0.4986, 0.8324, 0.5714], ["Ga", 0.4998, 0.333, 0.5708], ["Ga", 0.6668, 0.6665, 0.5714], ["Ga", 0.8306, 0.0005, 0.5703], ["Ga", 0.6653, 0.166, 0.5713], ["Ga", 0.8331, 0.4984, 0.5717], ["Ga", 1.0, 0.8302, 0.5705], ["Ga", 0.9992, 0.3336, 0.5714], ["N", 0.0, 0.5, 0.5567], ["N", 0.1667, 0.8333, 0.5567], ["N", 0.0, 0.0, 0.5567], ["N", 0.1667, 0.3333, 0.5567], ["N", 0.3333, 0.6667, 0.5567], ["N", 0.3333, 0.1667, 0.5567], ["N", 0.5, 0.5, 0.5567], ["N", 0.6667, 0.8333, 0.5567], ["N", 0.5, 0.0, 0.5567], ["N", 0.6667, 0.3333, 0.5567], ["N", 0.8333, 0.6667, 0.5567], ["N", 0.8333, 0.1667, 0.5567], ["Ga", 0.0, 0.5, 0.5128], ["Ga", 0.1667, 0.8333, 0.5128], ["Ga", 0.0, 0.0, 0.5128], ["Ga", 0.1667, 0.3333, 0.5128], ["Ga", 0.3333, 0.6667, 0.5128], ["Ga", 0.3333, 0.1667, 0.5128], ["Ga", 0.5, 0.5, 0.5128], ["Ga", 0.6667, 0.8333, 0.5128], ["Ga", 0.5, 0.0, 0.5128], ["Ga", 0.6667, 0.3333, 0.5128], ["Ga", 0.8333, 0.6667, 0.5128], ["Ga", 0.8333, 0.1667, 0.5128], ["N", 0.1667, 0.6667, 0.4985], ["N", 0.3333, 1.0, 0.4985], ["N", 0.1667, 0.1667, 0.4985], ["N", 0.3333, 0.5, 0.4985], ["N", 0.5, 0.8333, 0.4985], ["N", 0.5, 0.3333, 0.4985], ["N", 0.6667, 0.6667, 0.4985], ["N", 0.8333, 1.0, 0.4985], ["N", 0.6667, 0.1667, 0.4985], ["N", 0.8333, 0.5, 0.4985], ["N", 0.0, 0.8333, 0.4985], ["N", 1.0, 0.3333, 0.4985], ["Ga", 0.1667, 0.6667, 0.4546], ["Ga", 0.3333, 1.0, 0.4546], ["Ga", 0.1667, 0.1667, 0.4546], ["Ga", 0.3333, 0.5, 0.4546], ["Ga", 0.5, 0.8333, 0.4546], ["Ga", 0.5, 0.3333, 0.4546], ["Ga", 0.6667, 0.6667, 0.4546], ["Ga", 0.8333, 1.0, 0.4546], ["Ga", 0.6667, 0.1667, 0.4546], ["Ga", 0.8333, 0.5, 0.4546], ["Ga", 0.0, 0.8333, 0.4546], ["Ga", 1.0, 0.3333, 0.4546], ["N", 0.0, 0.5, 0.4402], ["N", 0.1667, 0.8333, 0.4402], ["N", 0.0, 0.0, 0.4402], ["N", 0.1667, 0.3333, 0.4402], ["N", 0.3333, 0.6667, 0.4402], ["N", 0.3333, 0.1667, 0.4402], ["N", 0.5, 0.5, 0.4402], ["N", 0.6667, 0.8333, 0.4402], ["N", 0.5, 0.0, 0.4402], ["N", 0.6667, 0.3333, 0.4402], ["N", 0.8333, 0.6667, 0.4402], ["N", 0.8333, 0.1667, 0.4402], ["Ga", 0.0, 0.5, 0.3963], ["Ga", 0.1667, 0.8333, 0.3963], ["Ga", 0.0, 0.0, 0.3963], ["Ga", 0.1667, 0.3333, 0.3963], ["Ga", 0.3333, 0.6667, 0.3963], ["Ga", 0.3333, 0.1667, 0.3963], ["Ga", 0.5, 0.5, 0.3963], ["Ga", 0.6667, 0.8333, 0.3963], ["Ga", 0.5, 0.0, 0.3963], ["Ga", 0.6667, 0.3333, 0.3963], ["Ga", 0.8333, 0.6667, 0.3963], ["Ga", 0.8333, 0.1667, 0.3963], ["N", 0.1667, 0.6667, 0.382], ["N", 0.3333, 1.0, 0.382], ["N", 0.1667, 0.1667, 0.382], ["N", 0.3333, 0.5, 0.382], ["N", 0.5, 0.8333, 0.382], ["N", 0.5, 0.3333, 0.382], ["N", 0.6667, 0.6667, 0.382], ["N", 0.8333, 1.0, 0.382], ["N", 0.6667, 0.1667, 0.382], ["N", 0.8333, 0.5, 0.382], ["N", 0.0, 0.8333, 0.382], ["N", 1.0, 0.3333, 0.382], ["H", 0.3333, 1.0, 0.3591], ["H", 0.1667, 0.1667, 0.3591], ["H", 0.3333, 0.5, 0.3591], ["H", 0.5, 0.8333, 0.3591], ["H", 0.6667, 0.6667, 0.3591], ["H", 0.6667, 0.1667, 0.3591], ["H", 0.8333, 0.5, 0.3591], ["H", 0.0, 0.8333, 0.3591], ["H", 1.0, 0.3333, 0.3591], ["Ga", 0.9993, 0.4996, 0.9991], ["Ga", 0.1795, 0.8494, 0.996], ["Ga", 0.0043, 0.0047, 0.9994], ["Ga", 0.1683, 0.3389, 0.9989], ["Ga", 0.3364, 0.6701, 0.0081], ["Ga", 0.3375, 0.1754, 0.0001], ["Ga", 0.5049, 0.5047, 0.9993], ["Ga", 0.6709, 0.8345, 0.0013], ["Ga", 0.504, 0.0051, 0.0015], ["Ga", 0.6683, 0.3366, 0.9996], ["Ga", 0.8404, 0.6722, 0.0007], ["Ga", 0.8358, 0.1679, 0.9991], ["N", 0.1679, 0.6722, 0.0123], ["N", 0.3401, 0.01, 0.0149], ["N", 0.1701, 0.174, 0.014], ["N", 0.3363, 0.5026, 0.0148], ["N", 0.503, 0.8372, 0.0156], ["N", 0.5038, 0.34, 0.0146], ["N", 0.6702, 0.6683, 0.0148], ["N", 0.8366, 0.0024, 0.0146], ["N", 0.6718, 0.1713, 0.0145], ["N", 0.8373, 0.5024, 0.0148], ["N", 0.0102, 0.8403, 0.0135], ["N", 0.0023, 0.3359, 0.014], ["Ga", 0.164, 0.6676, 0.058], ["Ga", 0.3337, 0.0014, 0.058], ["Ga", 0.1671, 0.1674, 0.0577], ["Ga", 0.3336, 0.4979, 0.0589], ["Ga", 0.5022, 0.8357, 0.0595], ["Ga", 0.5007, 0.3339, 0.058], ["Ga", 0.6671, 0.6663, 0.0582], ["Ga", 0.8345, 0.001, 0.058], ["Ga", 0.6682, 0.1682, 0.0579], ["Ga", 0.8333, 0.4999, 0.058], ["Ga", 0.0019, 0.8347, 0.0573], ["Ga", 0.0, 0.3333, 0.0577], ["N", 0.0, 0.5, 0.0726], ["N", 0.1667, 0.8333, 0.0726], ["N", 0.0, 0.0, 0.0726], ["N", 0.1667, 0.3333, 0.0726], ["N", 0.3333, 0.6667, 0.0726], ["N", 0.3333, 0.1667, 0.0726], ["N", 0.5, 0.5, 0.0726], ["N", 0.6667, 0.8333, 0.0726], ["N", 0.5, 0.0, 0.0726], ["N", 0.6667, 0.3333, 0.0726], ["N", 0.8333, 0.6667, 0.0726], ["N", 0.8333, 0.1667, 0.0726], ["Ga", 0.0, 0.5, 0.1165], ["Ga", 0.1667, 0.8333, 0.1165], ["Ga", 0.0, 0.0, 0.1165], ["Ga", 0.1667, 0.3333, 0.1165], ["Ga", 0.3333, 0.6667, 0.1165], ["Ga", 0.3333, 0.1667, 0.1165], ["Ga", 0.5, 0.5, 0.1165], ["Ga", 0.6667, 0.8333, 0.1165], ["Ga", 0.5, 0.0, 0.1165], ["Ga", 0.6667, 0.3333, 0.1165], ["Ga", 0.8333, 0.6667, 0.1165], ["Ga", 0.8333, 0.1667, 0.1165], ["N", 0.1667, 0.6667, 0.1309], ["N", 0.3333, 1.0, 0.1309], ["N", 0.1667, 0.1667, 0.1309], ["N", 0.3333, 0.5, 0.1309], ["N", 0.5, 0.8333, 0.1309], ["N", 0.5, 0.3333, 0.1309], ["N", 0.6667, 0.6667, 0.1309], ["N", 0.8333, 1.0, 0.1309], ["N", 0.6667, 0.1667, 0.1309], ["N", 0.8333, 0.5, 0.1309], ["N", 0.0, 0.8333, 0.1309], ["N", 1.0, 0.3333, 0.1309], ["Ga", 0.1667, 0.6667, 0.1748], ["Ga", 0.3333, 1.0, 0.1748], ["Ga", 0.1667, 0.1667, 0.1748], ["Ga", 0.3333, 0.5, 0.1748], ["Ga", 0.5, 0.8333, 0.1748], ["Ga", 0.5, 0.3333, 0.1748], ["Ga", 0.6667, 0.6667, 0.1748], ["Ga", 0.8333, 1.0, 0.1748], ["Ga", 0.6667, 0.1667, 0.1748], ["Ga", 0.8333, 0.5, 0.1748], ["Ga", 0.0, 0.8333, 0.1748], ["Ga", 1.0, 0.3333, 0.1748], ["N", 0.0, 0.5, 0.1891], ["N", 0.1667, 0.8333, 0.1891], ["N", 0.0, 0.0, 0.1891], ["N", 0.1667, 0.3333, 0.1891], ["N", 0.3333, 0.6667, 0.1891], ["N", 0.3333, 0.1667, 0.1891], ["N", 0.5, 0.5, 0.1891], ["N", 0.6667, 0.8333, 0.1891], ["N", 0.5, 0.0, 0.1891], ["N", 0.6667, 0.3333, 0.1891], ["N", 0.8333, 0.6667, 0.1891], ["N", 0.8333, 0.1667, 0.1891], ["Ga", 0.0, 0.5, 0.233], ["Ga", 0.1667, 0.8333, 0.233], ["Ga", 0.0, 0.0, 0.233], ["Ga", 0.1667, 0.3333, 0.233], ["Ga", 0.3333, 0.6667, 0.233], ["Ga", 0.3333, 0.1667, 0.233], ["Ga", 0.5, 0.5, 0.233], ["Ga", 0.6667, 0.8333, 0.233], ["Ga", 0.5, 0.0, 0.233], ["Ga", 0.6667, 0.3333, 0.233], ["Ga", 0.8333, 0.6667, 0.233], ["Ga", 0.8333, 0.1667, 0.233], ["N", 0.1667, 0.6667, 0.2474], ["N", 0.3333, 1.0, 0.2474], ["N", 0.1667, 0.1667, 0.2474], ["N", 0.3333, 0.5, 0.2474], ["N", 0.5, 0.8333, 0.2474], ["N", 0.5, 0.3333, 0.2474], ["N", 0.6667, 0.6667, 0.2474], ["N", 0.8333, 1.0, 0.2474], ["N", 0.6667, 0.1667, 0.2474], ["N", 0.8333, 0.5, 0.2474], ["N", 0.0, 0.8333, 0.2474], ["N", 1.0, 0.3333, 0.2474], ["H", 0.3333, 1.0, 0.2703], ["H", 0.1667, 0.1667, 0.2703], ["H", 0.3333, 0.5, 0.2703], ["H", 0.5, 0.8333, 0.2703], ["H", 0.6667, 0.6667, 0.2703], ["H", 0.6667, 0.1667, 0.2703], ["H", 0.8333, 0.5, 0.2703], ["H", 0.0, 0.8333, 0.2703], ["H", 1.0, 0.3333, 0.2703], ["O", 0.6213, 0.2405, 0.8497], ["Hf", 0.7751, 0.3217, 0.6978], ["O", 0.7323, 0.6175, 0.7483], ["Hf", 0.6527, 0.9848, 0.9324], ["O", 0.3176, 0.1736, 0.6701], ["O", 0.5866, 0.1012, 0.909], ["O", 0.4827, 0.4092, 0.7729], ["Hf", 0.4054, 0.1221, 0.7564], ["O", 0.8516, 0.3825, 0.7802], ["O", 0.429, 0.4929, 0.9019], ["O", 0.9932, 0.8232, 0.7214], ["O", 0.6657, 0.999, 0.7929], ["O", 0.4102, 0.5945, 0.7613], ["O", 0.4978, 0.9723, 0.6712], ["Hf", 0.1811, 0.4707, 0.6964], ["O", 0.3672, 0.9897, 0.838], ["O", 0.9392, 0.0761, 0.8239], ["O", 0.2441, 0.8889, 0.9574], ["Hf", 0.8762, 0.7417, 0.8884], ["O", 0.7985, 0.171, 0.6703], ["O", 0.3486, 0.1964, 0.9587], ["O", 0.8428, 0.3669, 0.9066], ["O", 0.7039, 0.5694, 0.9076], ["Hf", 0.5602, 0.088, 0.8172], ["O", 0.8669, 0.4913, 0.7249], ["O", 0.0505, 0.9454, 0.8923], ["Hf", 0.9984, 0.3324, 0.9293], ["O", 0.6692, 0.3475, 0.9589], ["O", 0.1708, 0.655, 0.7163], ["Sr", 0.5705, 0.4226, 0.8593], ["O", 0.8558, 0.6554, 0.6697], ["O", 0.5589, 0.739, 0.8107], ["O", 0.7888, 0.8374, 0.9133], ["O", 0.1745, 0.366, 0.9575], ["O", 0.013, 0.0382, 0.7636], ["O", 0.9218, 0.3365, 0.8527], ["O", 0.4264, 0.9643, 0.7813], ["Sr", 0.0811, 0.5504, 0.7663], ["Hf", 0.3004, 0.3841, 0.7561], ["O", 0.1285, 0.3092, 0.6698], ["O", 0.358, 0.1965, 0.9015], ["Sr", 0.2452, 0.719, 0.9206], ["O", 0.3012, 0.9363, 0.8991], ["Hf", 0.4881, 0.8148, 0.7727], ["O", 0.841, 0.1117, 0.9041], ["O", 0.3496, 0.4407, 0.7097], ["O", 0.334, 0.9856, 0.7233], ["Hf", 0.2403, 0.0282, 0.8674], ["Hf", 0.6012, 0.6195, 0.7811], ["O", 0.5007, 0.8576, 0.724], ["Hf", 0.8968, 0.7097, 0.8186], ["Hf", 0.3356, 0.8412, 0.6986], ["O", 0.6731, 0.8516, 0.6691], ["Hf", 0.5877, 0.6649, 0.9266], ["O", 0.5712, 0.2277, 0.7864], ["O", 0.5204, 0.0067, 0.9605], ["O", 0.795, 0.7859, 0.8517], ["O", 0.5298, 0.49, 0.6687], ["Hf", 0.6875, 0.9996, 0.6984], ["O", 0.71, 0.5368, 0.8052], ["O", 0.7351, 0.1681, 0.7255], ["Hf", 0.4555, 0.3239, 0.6955], ["O", 0.8228, 0.814, 0.7948], ["Sr", 0.8904, 0.1847, 0.7677], ["O", 0.841, 0.9774, 0.717], ["Sr", 0.5595, 0.6656, 0.7054], ["O", 0.4803, 0.5087, 0.9582], ["O", 0.0869, 0.9028, 0.8337], ["O", 0.1287, 0.6765, 0.8424], ["O", 0.6278, 0.3095, 0.67], ["O", 0.2455, 0.1853, 0.8434], ["Hf", 0.7423, 0.1992, 0.8759], ["O", 0.1171, 0.4822, 0.8983], ["O", 0.9894, 0.6537, 0.9057], ["O", 0.9869, 0.4815, 0.9572], ["O", 0.9837, 0.4718, 0.674], ["O", 0.1787, 0.2935, 0.793], ["Hf", 0.3202, 0.3322, 0.9293], ["O", 0.0164, 0.0172, 0.959], ["Hf", 0.9963, 0.5318, 0.8694], ["Sr", 0.1359, 0.324, 0.8539], ["O", 0.1646, 0.8145, 0.6713], ["O", 0.8487, 0.585, 0.8565], ["O", 0.3105, 0.2192, 0.7338], ["O", 0.6549, 0.7944, 0.754], ["O", 0.2456, 0.0346, 0.7853], ["Hf", 0.9685, 0.0296, 0.9189], ["O", 0.669, 0.0245, 0.8496], ["O", 0.1125, 0.3761, 0.7363], ["O", 0.6484, 0.8254, 0.9611], ["O", 0.3289, 0.6512, 0.6725], ["O", 0.5142, 0.7927, 0.9139], ["Hf", 0.991, 0.6684, 0.6992], ["O", 0.8415, 0.6617, 0.9606], ["O", 0.0325, 0.728, 0.7872], ["O", 0.1174, 0.2357, 0.9093], ["Hf", 0.8623, 0.8516, 0.7485], ["Hf", 0.8171, 0.5031, 0.9363], ["Hf", 0.398, 0.0657, 0.932], ["O", 0.2904, 0.7146, 0.7909], ["Hf", 0.7099, 0.4202, 0.7655], ["O", 0.585, 0.3025, 0.7271], ["Sr", 0.1054, 0.0715, 0.7049], ["Hf", 0.1143, 0.0917, 0.8046], ["O", 0.8414, 0.1593, 0.9577], ["Hf", 0.2267, 0.8421, 0.8074], ["Hf", 0.7426, 0.9134, 0.8268]]}, "definitions": "The barrier for holes is the channel's valence edge less the insulator's, and that for electrons is the insulator's conduction edge less the channel's. By our own rule, the glass's valence edge passes over one filled level for every 20 anions, which in oxides usually puts it 0.2 to 0.7 eV under the highest, and with nitrogen can put it further. Its conduction edge passes over up to as many empty levels that are spread over fewer than ten atoms.", "run_times": ["r²SCAN and HSE06 on the channel's crystal (4 atoms): 11 s on 16 vCPUs (Intel Xeon).", "melt, quench and vibrations of the glass with PET-MAD, 6 runs (98 atoms): 1,876 to 2,606 s each on 4 vCPUs (AMD EPYC).", "r²SCAN relaxation of the glass in the DFT code, 6 runs (98 atoms): 123 to 429 s each on 16 vCPUs (AMD EPYC, Intel Xeon).", "levels of the glass in the DFT code, once with HSE06 and twice with dielectric-dependent PBE0, 6 runs (98 atoms): 647 to 1,351 s each on 16 vCPUs (AMD EPYC, Intel Xeon).", "melt and quench of the insulator on the channel with PET-MAD, 10 runs (275 atoms): 570 to 1,622 s each on 16 vCPUs (AMD EPYC, Intel Xeon).", "r²SCAN relaxation of the stack in the DFT code, 10 runs (365 atoms): 509 to 1,015 s each on 16 vCPUs (AMD EPYC, Intel Xeon)."]}